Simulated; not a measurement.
{"formula": "Mn3AsO8", "space_group": "P6_3mc", "property": "Bader charges", "method": {"name": "r²SCAN+U (U = 1.7 eV on Mn), with Bader's analysis of the density", "program": "our DFT code", "known_error": "In our tests on over 100 crystals, our DFT code's and VASP's mean charges of an element differed by 0.01 e in the median, and by about 0.3 e at most, in perchlorates, where our DFT code's match a calculation with all the electrons."}, "notes": ["Sites are numbered by element in the order of the structure's list, and are given only where an element's atoms differ by 0.05 e or more.", "A Bader charge is not an oxidation state: in a salt it's usually smaller, and in an alloy it also counts how the atoms share the space.", "Our own script averages the atoms' charges, and gives any maximum of the density on a bond between two like atoms of a non-metal or metalloid to those atoms.", "Electrons between the atoms, as in an electride, count as an atom's unless the density has a maximum there.", "The remaining notes are on the crystal's structure and ground state.", "r²SCAN+U can choose the wrong magnetic order, or give one to a crystal that really has none."], "caution": "The crystal's structure or ground state is in some doubt; see the notes after the results.", "structure": {"cell": {"a": 5.759, "c": 8.651}, "sites": [["Mn", "6c", 0.1684, 0.8316, 0], ["As", "2b", "1/3", "2/3", 0.2794], ["O", "2a", 0, 0, 0.0987], ["O", "2b", "1/3", "2/3", 0.894], ["O", "6c", 0.1765, 0.8235, 0.3873], ["O", "6c", 0.4769, 0.5231, 0.1394]], "relaxed_in": "r²SCAN+U (U = 1.7 eV on Mn)", "starting_structure": "a calculated one from the Alexandria database"}, "values": {"mean_charges_e": {"Mn": 1.95, "As": 2.84, "O": -1.09}, "charges_of_unlike_sites_e": {"O1": -1.04, "O2": -1.02, "O3": -1.16, "O4": -1.05}, "mean_basin_volumes_Å3": {"Mn": 7.1, "As": 6.1, "O": 12.1}}, "ground_state": {"method": "r²SCAN+U", "program": "our DFT code", "energy_above_hull_meV_per_atom": 98, "magnetic_order": "ferromagnetic"}, "notes_on_the_results": {"notes": ["The remaining notes are on the crystal's structure and ground state.", "The ground state's Fermi level lies about 0.5 eV above a gap of about 1.3 eV, with 2 electrons between them for every 24 atoms.", "The crystal comes out as a metal with its U, which suits insulators: a U favours moments, and an order of charges or orbitals that would open a gap can be missed."]}, "run_times": {"this_property": ["Our DFT code, r²SCAN+U single point with Bader charges (24 atoms, 486 k-points, spin-polarised): 70 s on 16 vCPUs (AMD EPYC)."]}}